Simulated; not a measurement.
{"formula": "Ho2Ni2Al", "space_group": "Immm", "property": "plasma frequency and Fermi velocity", "method": {"name": "r²SCAN", "program": "Our DFT code and BoltzTraP2 26.3.1", "known_error": "In our tests on 28 metals, its plasma frequencies missed the measured ones by 13% in the median and were mostly too high, most of all in the magnets Fe and FeSn, at 1.7 and 2.6 times the measured."}, "notes": ["BoltzTraP2 interpolated the bands from 356 irreducible k-points. The sums over the Fermi surface are at 300 K, without spin–orbit coupling. The plasma frequency is Drude's, unscreened. All electrons are taken to have one mean free path λ, which isn't calculated. Correlations that make electrons heavier are left out.", "The remaining notes are on the crystal's structure and ground state.", "Ho is calculated as trivalent, with its 4f electrons held in the core, so their moment and levels are left out. Its PAW file is pslibrary's, regenerated with an added f projector that was set by agreement with VASP."], "caution": "The crystal's structure or ground state is in some doubt; see the notes after the results.", "values": {"plasma_frequency_eV": 3.94, "rms_fermi_velocity_1e5_m_per_s": 4.45, "resistivity_times_mean_free_path_1e-16_ohm_m2": 15.0, "lowest_plasma_frequency_eV": 2.71, "highest_plasma_frequency_eV": 5.0, "resistivity_times_mean_free_path_along_best_axis_1e-16_ohm_m2": 10.7, "resistivity_times_mean_free_path_along_worst_axis_1e-16_ohm_m2": 26.2}, "structure": {"cell": {"a": 4.148, "b": 5.338, "c": 8.211}, "sites": [["Ho", "4i", 0, 0, 0.2977], ["Ni", "4g", 0, 0.2665, 0], ["Al", "2b", 0, 0.5, 0.5]], "relaxed_in": "r²SCAN", "starting_structure": "a calculated one from the Materials Project"}, "ground_state": {"method": "r²SCAN", "program": "our DFT code", "energy_above_hull_meV_per_atom": 0, "magnetic_order_without_4f_moments": "none"}, "notes_on_the_results": {"notes": ["The plasma frequency is 5.00 eV along a, 3.77 along c and 2.71 along b, with a root mean square of 3.94.", "The resistivity times λ is 10.7 × 10⁻¹⁶ Ω m² along a, 14.6 along c and 26.2 along b, with a harmonic mean of 15.0.", "The remaining notes are on the crystal's structure and ground state.", "Learned potentials relaxed some other structures of this formula and put them higher, and DFT didn't calculate them, so one may still be lower."]}, "run_times": {"this_property": ["Our DFT code, r²SCAN single point with band energies, 3 runs (5 atoms, 576 k-points): from 11 s (bands at 320 k-points) to 20 s (bands at 356 k-points) on 4 vCPUs (AMD EPYC), summing to 46 s.", "BoltzTraP2, band interpolation and Boltzmann transport, 2 runs (5 atoms, 4 bands): 4 s (152 irreducible k-points) and 5 s (356 irreducible k-points) on 4 vCPUs (Intel Xeon).", "Together these used 3.7 vCPU-minutes."]}}